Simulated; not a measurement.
{"film": "amorphous InGaZnO₄ of low density (4.75 g/cm³)", "defect": "an oxygen vacancy", "method": "Plane-wave PAW DFT in VASP 6.6.1, with the potentials In_d, Ga_d_GW, Zn, O and H, at 450 eV, in a periodic amorphous cell of about 72 metal atoms, made self-consistent at the one k-point (¼, ¼, ¼). Each run begins with a rough one in PBEsol, which in a charged cell gives a BRMIX warning, as it starts from neutral atoms. Every run is a single point at a structure that r²SCAN relaxed in our DFT code, in a cell that a learned potential had quenched. A defect's structure is a minimum from a search about one site. It needn't be the lowest there, nor its charge the stable one. The cell has one defect for about 100 O, and a uniform background cancels any charge. Its O are matched to the perfect film's by the least movement, which also names any vacant site, and a distance from the defect is from the nearest of that site and its H. r²SCAN and LAK are meta-GGAs, and HSE06 is a screened hybrid. A shift is a core electron's binding energy, as XPS sees it, less its element's mean in the perfect cell. An initial-state shift has no hole, and is that of the depth of r²SCAN's 1s level, for the metals too. A shift with the hole comes from the cost in total energy of taking an electron from one atom's O 1s, In 3d, Ga 2p or Zn 2p shell and out of the cell, while the valence electrons relax, without spin, and the atoms and the other core electrons are held. That cost less the 1s level's depth is set against its mean over eight O, or two atoms of that metal, drawn at random from the perfect cell, and the difference is added to the initial-state shift. A defect's cell is aligned with the perfect one on the levels of the half of the atoms that lie furthest from the defect. The atoms described are any hydroxyl's O, the nearest metal to any H on metal and, where electrons are trapped, the nearby metal or pair of metals whose spheres gain most s electrons in r²SCAN. Beside an H, those must also match the metals that hold the electrons in our DFT code. If that leaves no O or no metal, the most changed one is added, which is that within 4 Å whose 1s level the defect moves most, up or down. In, Ga and Zn count as bonded to O within 2.65, 2.35 and 2.5 Å, and to H within 2.45, 2.2 and 2.25, and H to O within 1.3.", "film's_making": "The film is modelled by 8 cubic, periodic and stoichiometric cells of 168 atoms, with no surface and no hydrogen of their own. A learned potential cooled each from a melt, at 10 K/ps from 1,900 to 700 K, in a swollen box that it then released, which left it less dense, with wider voids. r²SCAN relaxed the cells to zero pressure, though a cube keeps a shear stress of about 1 GPa, and aged them: it put a vacancy (neutral, and +2) or a proton at each O, or a hydride beside each metal atom, relaxed, undid that and relaxed again, and kept any form that was over 0.04 eV lower with no O–O or metal–metal bond. A wider search can still find lower ones. A sputtered or ALD film isn't made so, and its structure may differ.", "known_errors": "An initial-state shift can have the wrong sign beside a defect: in our first 450 or so defects, r²SCAN's hole added 0.4 to 1.0 eV at a hydroxyl, and took 0.3 to 1.0 eV from a metal with trapped electrons, 0.2 ± 0.1 from a hydride's metal and 0.1 ± 0.2 from an O beside a vacancy. Beside a charged defect that was alone, with no free carriers, the shifts would be roughly 0.2 eV higher for each positive charge and lower for each negative one, which can be 100% of them, and that isn't added. The few drawn atoms leave the zero of the shifts with a hole unsure by about 0.04 eV, or 8% of a shift of 0.5 eV. In five defects' cells, a cutoff of 600 eV or four k-points moved r²SCAN's shifts by at most 0.01 eV, or 2% of their mean size. Between gases, such shifts were within about 5% of those of PySCF with all electrons, though each metal had only two or three gases. No larger cell was tried, and no second code has repeated a film.", "lab_check": "Against hydroxyls' measured O 1s shifts in eight crystalline hydroxides and oxyhydroxides, r²SCAN's were 14% (0.16 eV) off on average, mostly too small, which passes our bar of 25%. LAK's and HSE06's were 12% off. In amorphous InGaZnO₄, ZnGa₂O₄ and ZnAl₂O₄, seven separations of O 1s from a metal's line, less the same in that metal's own oxide, were 92% (0.23 eV) off in r²SCAN, which misses that bar, though the sources themselves scatter by 0.1 to 0.3 eV. The shifts of metal–metal bonds in GaSe and InSe had the right sign and were 33% too small, but are too few for a test. No shift at a vacancy or a hydride was checked.", "series": "XPS shifts: oxygen vacancies in amorphous InGaZnO₄ of low density (4.75 g/cm³)", "cell": {"name": "cell 7, site 148, from a later search", "atoms_with_no_defect": "In24 Ga24 Zn24 O96", "side_Å": 13.74, "film's_density_g/cm³": 4.75}, "charge": "+2", "metals_about_the_vacant_site_in_the_perfect_film": "Ga2Zn2", "atoms_within_4_Å_of_the_defect_or_described_below,_by_their_numbers_in_this_cell,_xyz_in_Å": "the vacant site: 0.00 0.00 0.00; Ga 24: 0.22 -0.80 -1.46; O 162: -1.41 -0.04 -1.12; O 76: -0.81 -1.05 1.63; Zn 48: -1.95 0.25 0.80; O 151: 1.89 0.31 -1.24; Ga 35: 0.87 -0.76 2.24; O 165: 0.19 -2.56 -0.78; Zn 52: 1.08 2.20 -1.17; O 86: -1.37 2.00 1.37; O 132: 2.19 -1.40 1.13; Ga 31: 0.33 2.44 1.92; O 116: 1.25 1.00 2.68; O 102: 1.46 2.83 0.54; O 78: -0.47 2.27 -2.31; Ga 44: -2.06 1.37 -2.18; In 9: -1.28 -2.96 0.93; O 91: 0.58 -1.04 -3.22; Zn 64: 3.61 0.68 -0.17; Zn 55: 1.73 -3.29 0.98; O 144: -3.73 -0.45 1.03", "about_this_form": ["The film doesn't go back once this defect is undone, so its changes include a lasting rearrangement."], "atoms": [{"line": "O 1s of atom 151", "is": "the most changed O within 4 Å", "neighbours_(and_how_many_O_each_metal_has)": "Ga at 2.01 Å (4 O), Zn at 2.05 Å (4 O), Zn at 2.06 Å (4 O), In at 2.23 Å (6 O)", "from_the_defect_Å": 2.28, "in_the_perfect_film": "Zn at 1.89 Å (4 O), Zn at 1.92 Å (4 O), In at 2.03 Å (6 O)", "moved_from_there_Å": 0.84, "initial-state_shift_in_r²SCAN_eV": 0.81, "of_which_the_change_from_the_perfect_film_eV": 1.43, "shift_with_the_hole_eV": {"r²SCAN": 0.48, "LAK": 0.51, "HSE06": 0.5}}, {"line": "Zn 2p of atom 52", "is": "the most changed metal within 4 Å", "neighbours": "O at 1.86, 1.93, 2.05 and 2.08 Å; nearest metal In at 2.84 Å", "from_the_defect_Å": 2.71, "in_the_perfect_film": "O at 1.91, 1.92, 2.00 and 2.01 Å; nearest metal Ga at 2.98 Å", "moved_from_there_Å": 0.75, "initial-state_shift_in_r²SCAN_eV": 0.3, "of_which_the_change_from_the_perfect_film_eV": 0.82, "shift_with_the_hole_eV": {"r²SCAN": 0.25, "LAK": 0.28, "HSE06": 0.27}}], "other_atoms_within_4_Å": {"columns": "the atom (and its neighbours), its distance from the defect in Å, its initial-state shift in r²SCAN, and the change in that from the perfect film, in eV", "rows": ["Ga 24 (4 O) 1.68 0.56 0.40", "O 162 (Ga2Zn) 1.80 0.51 0.04", "O 76 (InGaZn, was InGaZn2) 2.11 0.20 -0.05", "Zn 48 (4 O) 2.12 -0.20 -0.27", "Ga 35 (4 O, was 5 O) 2.52 0.19 -0.02", "O 165 (InGa2Zn, was InGa2) 2.68 0.74 0.13", "O 86 (Ga2Zn) 2.78 0.51 0.27", "O 132 (InGaZn) 2.84 0.21 0.19", "Ga 31 (4 O) 3.12 0.12 0.26", "O 116 (Ga3) 3.12 0.66 0.31", "O 102 (GaZn2) 3.23 0.34 0.51", "O 78 (InGaZn) 3.28 0.26 0.14", "Ga 44 (4 O) 3.30 0.20 0.10", "In 9 (5 O) 3.36 0.47 0.09", "O 91 (In2Ga) 3.44 -0.17 -0.06", "Zn 64 (4 O) 3.68 0.56 0.60", "Zn 55 (5 O, was 4 O) 3.85 0.31 0.01", "O 144 (In2Zn2) 3.89 0.19 -0.06"]}, "initial-state_shifts_in_r²SCAN_of_the_cell's_95_O": {"mean_change_from_the_perfect_film_of_the_11_within_4_Å_eV": 0.26, "greatest_eV": {"here": 0.88, "at_the_same_sites_in_the_perfect_film": 0.76}, "number_over_+0.8_eV": {"here": 4, "at_the_same_sites_in_the_perfect_film": 0}}, "rough_addition_to_the_shifts_beside_the_defect_if_it_were_alone,_with_no_background_or_free_carriers,_as_a_point_charge_in_the_film's_calculated_static_permittivity_eV": 0.61, "mean_seconds_for_one_hole_on_16_vCPUs,_with_the_last_two_starting_from_r²SCAN's_orbitals": {"the start in PBEsol": 262, "r²SCAN": 470, "LAK": 546, "HSE06": 2493}, "run_times": ["r²SCAN ground state, with core levels and field gradients, in VASP, 2 runs (167 to 168 atoms): 637 to 931 s each on 16 vCPUs (AMD EPYC).", "single points with a core hole in r²SCAN, then LAK, then HSE06, in VASP, 2 runs (167 atoms): 3,575 to 3,971 s each on 16 vCPUs (AMD EPYC, Intel Xeon).", "LAK ground state, with core levels and field gradients, in VASP (167 atoms): 1,038 s on 16 vCPUs (Intel Xeon).", "HSE06 ground state, with core levels and field gradients, in VASP (167 atoms): 2,446 s on 16 vCPUs (Intel Xeon)."]}